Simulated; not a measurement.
{"formula": "Na2IrH5", "space_group": "Pnma", "property": "orbital make-up of the electronic states", "method": {"name": "r²SCAN, with Löwdin's projections of the states", "program": "our DFT code", "known_error": "In our tests on 61 crystals, our DFT code and VASP agreed within 0.05 eV on a centre and 1 point on a share nine times in ten, but another choice of orbitals often changes a share by 10 to 60% of itself, and typically moves a centre by 0.1 eV, or by 0.3 for an early metal's d and 0.7 for a metal's p."}, "notes": ["Our DFT code projects the states on free atoms' orbitals, made orthogonal by Löwdin's method, and our own script averages over energy, so counts and shares are approximate.", "A shell's centre is the mean energy of the middle 80% of its filled states, over all its element's atoms, and its marks are the means around their 10% and 90% points. Its count includes its share of the bonds, so a formally empty shell has one too.", "Energies are from the valence-band top, and states are counted down to −12 eV. A shell may have gaps between its marks, so its centre is a mean and needn't be a level. Weight in a distant band can pull a mark far out, and the centre too.", "The shares of the highest filled and the lowest empty state are means over any states that are degenerate with them. Those within 0.3 eV can differ, since a flatter band nearby can outweigh that state.", "The rest of the states lies in shells that aren't named, such as most elements' outer s, or in no orbital, as between the atoms. Most metals' empty p shells aren't projected on, so their neighbours' counts and shares take in part of that weight.", "These states are calculated without spin–orbit coupling, which would split Ir 5d.", "The remaining notes are on the crystal's structure and ground state.", "The gap in r²SCAN is typically 20 to 30% too narrow, by our tests.", "With spin–orbit coupling a gap in r²SCAN is usually too narrow, so it needn't be nearer the real one than the gap without."], "structure": {"cell": {"a": 6.53, "b": 4.958, "c": 10.05}, "sites": [["Na", "4c", 0.0187, 0.25, 0.2105], ["Na", "4c", 0.3338, 0.25, 0.9182], ["Ir", "4c", 0.3329, 0.25, 0.5599], ["H", "4a", 0, 0, 0], ["H", "4c", 0.2006, 0.25, 0.4141], ["H", "4c", 0.4601, 0.25, 0.7009], ["H", "8d", 0.1806, 0.0245, 0.6193]], "relaxed_in": "r²SCAN", "starting_structure": "a calculated one from the Alexandria database"}, "values": {"filled_shells": {"Ir 5d": {"electrons_per_atom": 8.2, "centre_eV": -1.29, "lower_mark_eV": -4.6, "upper_mark_eV": -0.1}, "H 1s": {"electrons_per_atom": 1.3, "centre_eV": -2.97, "lower_mark_eV": -5.8, "upper_mark_eV": -1.1}}, "shares_within_0.3_eV_of_the_valence_band_top_percent": {"Ir 5d": 96, "H 1s": 3, "the rest": 1}, "shares_within_0.3_eV_of_the_conduction_band_bottom_percent": {"Ir 5d": 41, "H 1s": 34, "the rest": 25}, "shares_of_the_highest_filled_state_percent": {"Ir 5d": 95, "H 1s": 4, "the rest": 1}, "shares_of_the_lowest_empty_state_percent": {"Ir 5d": 43, "H 1s": 33, "the rest": 25}}, "ground_state": {"method": "r²SCAN", "program": "our DFT code", "energy_above_hull_meV_per_atom": 15, "magnetic_order": "none"}, "run_times": {"this_property": ["Our DFT code, r²SCAN single point with density of states (32 atoms, 60 k-points, 594-point k-mesh for the density of states): 32 s on 16 vCPUs (Intel Xeon)."]}}